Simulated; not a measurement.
{"formula": "MnNi4Sn", "space_group": "C2/m", "property": "magnetic ground state among collinear orders", "method": {"name": "r²SCAN", "program": "dft", "known_error": "On metals of V to Ni other than oxides and halides in our tests, it told rightly whether a magnet has a net moment or is an antiferromagnet in 82 of 96, made strong magnets' net moments 14% too large on average, and gave moments to 13 of 22 that have no magnetic order. Its competing phases and elements may have used any of our builds. Put on one zero, their energies agreed within 0.13 meV per atom in nine of ten, but about one magnetic run in fifty ended in another state."}, "notes": ["The moments are spins alone, and a site's is that within a sphere whose radius is about 0.4 of its atom's shortest bond.", "A label such as Ni1 counts that element's sites, in the structure's order.", "The values with spin–orbit coupling rest on a further run, with no atom moved and the spins started along c. All the others leave it out.", "Plain r²SCAN's moments in the antiferromagnetic metals that we tested were about right where the measured ones are large, but 1 to 2 μB too high where those are about 2 μB or less. Plain r²SCAN also gives moments, small or large, to many metals that have no magnetic order."], "caution": "Some of these results are doubtful; see the notes after them.", "structure": {"cell": {"a": 8.216, "b": 3.516, "c": 5.459, "beta": 108.52}, "sites": [["Mn", "2a", 0, 0, 0], ["Ni", "4i", 0.3293, 0, 0.151], ["Ni", "4i", 0.3334, 0, 0.6831], ["Sn", "2c", 0, 0, 0.5]], "relaxed_in": "r²SCAN", "starting_structure": "a calculated one from the Alexandria database"}, "values": {"magnetic_order": "antiferromagnetic", "kind_of_order_is_decided_in_this_method": true, "net_moment_μB_per_formula_unit": 0.0, "site_moments_μB": {"Mn": [3.55, -3.55], "Ni1": [0.24, -0.24], "Ni2": [0.42, -0.42]}, "with_spin_orbit": {"sizes_of_spin_moments_μB": {"Mn": 3.55, "Ni": {"from": 0.24, "to": 0.42}}}, "without_it_on_the_same_k_points": {"sizes_of_spin_moments_μB": {"Mn": 3.55, "Ni": {"from": 0.24, "to": 0.42}}}, "list_of_orders": [{"order": "the ground state's order (spins opposed in none of the Mn–Mn pairs at 3.53 Å, all at 4.50 Å and none at 5.40 Å)", "energy_meV_per_magnetic_atom": -61}, {"order": "parallel spins", "energy_meV_per_magnetic_atom": 0}, {"order": "spins opposed in none of the Mn–Mn pairs at 3.53 Å, all at 4.50 Å and all at 5.40 Å", "energy_meV_per_magnetic_atom": 9.4}, {"order": "spins opposed in none of the Mn–Mn pairs at 3.53 Å, none at 4.50 Å and all at 5.40 Å", "energy_meV_per_magnetic_atom": 58}, {"order": "spins opposed in all of the Mn–Mn pairs at 3.53 Å, half at 4.50 Å and none at 5.40 Å", "energy_meV_per_magnetic_atom": 133}]}, "ground_state": {"method": "r²SCAN", "program": "dft", "energy_above_hull_meV_per_atom": 96}, "notes_on_the_results": {"notes": ["By their coarse meshes of k-points, the list's energies can be several meV off.", "Spins are parallel out to 3.52 Å, and opposed in all of the Mn–Mn pairs at 4.47 Å and in none at 5.46 Å. The spins form alternating (100) layers, 3.9 Å apart.", "This is the lowest state found from eight collinear starts. The list's distances and energies, per Mn, are from rougher runs with fewer k-points, on the structure relaxed from parallel spins. With the two compared states relaxed and with the full k-points, this state lies 69 meV per Mn below parallel spins. The list leaves out further states, from +66 up."]}}